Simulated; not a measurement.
{"series": "N, at the vacancy that O99 leaves in a stack of HfO₂/SiO₂ on Si(001), and in stacks of the same bonding, by the channel's share of Ge", "what_changes": "the channel's share of Ge", "about": "These values are gathered from the members' own records, and the series may have further members that aren't given here. A pair of members is compared in the methods that have both. The methods disagree on it if two put it in opposite orders, each by more than any stated margin, and it's otherwise too close to tell if one is within that margin. Signs are counted likewise. A percentage is null where the mean size is within the margin. Agreement between methods doesn't show that they're right.", "quantities": [{"quantity": "the binding energy against the free atoms or radicals, in eV, with the Fermi level at mid-gap in the material that each member names", "methods_and_checks": [{"for": ["0%: a vacancy of O, with Si"], "about": "Plane-wave PAW DFT, with waves that fade out about a cutoff of 510 eV and end at 561, the one k-point (¼, ¼, ¼) and 0.01 eV of Gaussian smearing. The meta-GGA r²SCAN and the screened hybrid HSE06 each relaxed all the atoms, at a fixed lattice. The learned potential PET-MAD proposed the forms. Each defect is in its lowest held charge, and a group such as OH is whole unless a note says otherwise. A layer's band edges are calculated apart, in the same functional on a k-mesh, and lined up by the potential at its inner atoms. They are the bulk material's, and lack a thin layer's confinement, though a monolayer's are those of the lone sheet. A crystal's have r²SCAN's shift from spin–orbit coupling, which nothing else has, and a glass's lie in the tails of its bands. Against 10 measured activation energies of H₂'s reaction with dangling bonds and of the H's loss, with zero-point terms, HSE06 was 0.35 eV off on average (16% of their size). That missed our marks, but beat predicting no change between like cases. The others' mean misses were: HISS 0.36 eV (17%), r²SCAN 0.39 eV (18%). At the Si and Ge of a channel, its barriers counted from H₂ in the gas were on average 0.33 eV too low (21%), and its energies to free an H atom 0.48 eV too high (18%). Some of the measured barriers count from H₂ dissolved in the oxide, which could move that first error by 0.1 eV (6%) either way. Those are all in Si, SiGe, SiC or SiO₂, and no other material's, passivant's or step's energy was checked. r²SCAN's anharmonic X–H stretches were on average 2.6% from 12 measured ones, some of them on free surfaces. That failed our check, as it did no better between like cases than predicting no change. Against 10 measured levels of dangling bonds at Si and SiC under SiO₂, HSE06 was 0.58 eV off on average (28% of the gap). That failed our check, as it did no better between like cases than predicting no change. On Si its +1/0 levels were on average 0.31 eV too low (28%), and its 0/−1 levels 0.13 eV too high (12%). On SiC those of a C adatom over a second-layer C, which may not be the measured centre, were 2.01 eV too high (62%). Against 46 measured levels of main-group defects in bulk crystals, placed in the middle of such stacks' channels, HSE06 gave a value for 43, and was 0.13 eV off on average (7% of the gap). That missed our marks, but beat predicting no change between like cases. Against 24 measured levels of transition metals placed likewise, HSE06 was 0.18 eV off on average (13% of the gap). That passed our check. Against 9 measured levels in insulators, which are less surely assigned, HSE06 gave a value for 7, and was 0.54 eV off on average (8% of the insulator's calculated gap), mostly too low. That missed our marks, but beat predicting no change between like cases. Against 36 measured valence offsets at insulators, HSE06 was 0.73 eV off on average (36% of their size), mostly too low. That missed our marks, but beat predicting no change between like cases. HSE06's isotropic hyperfine couplings were a median of 22% from 9 measured ones. That missed our marks, but beat predicting no change between like cases. For HfO₂/SiO₂ on Si(001), the HSE06 barrier for holes from Si into amorphous SiO₂, as a mean over its interfaces, is 0.61 eV (14%) under the median of 4 laboratories' measurements. For HfO₂/SiO₂ on Si(001), the HSE06 barrier for holes from amorphous HfO₂ into amorphous SiO₂, as a mean over its interfaces, is 0.54 eV (53%) under the median of 2 laboratories' measurements. For HfO₂/SiO₂ on Si(001), the HSE06 barrier for electrons from the valence edge of Si into amorphous SiO₂, as a mean over its interfaces, is 0.63 eV (15%) under the median of 2 laboratories' measurements. "}, {"for": ["25%: a vacancy of O, with Si₀.₇₅Ge₀.₂₅"], "about": "Plane-wave PAW DFT, with waves that fade out about a cutoff of 510 eV and end at 561, the one k-point (¼, ¼, ¼) and 0.01 eV of Gaussian smearing. The meta-GGA r²SCAN and the screened hybrid HSE06 each relaxed all the atoms, at a fixed lattice. The learned potential PET-MAD proposed the forms. Each defect is in its lowest held charge, and a group such as OH is whole unless a note says otherwise. A layer's band edges are calculated apart, in the same functional on a k-mesh, and lined up by the potential at its inner atoms. They are the bulk material's, and lack a thin layer's confinement, though a monolayer's are those of the lone sheet. A crystal's have r²SCAN's shift from spin–orbit coupling, which nothing else has, and a glass's lie in the tails of its bands. Against 10 measured activation energies of H₂'s reaction with dangling bonds and of the H's loss, with zero-point terms, HSE06 was 0.35 eV off on average (16% of their size). That missed our marks, but beat predicting no change between like cases. The others' mean misses were: HISS 0.36 eV (17%), r²SCAN 0.39 eV (18%). At the Si and Ge of a channel, its barriers counted from H₂ in the gas were on average 0.33 eV too low (21%), and its energies to free an H atom 0.48 eV too high (18%). Some of the measured barriers count from H₂ dissolved in the oxide, which could move that first error by 0.1 eV (6%) either way. Those are all in Si, SiGe, SiC or SiO₂, and no other material's, passivant's or step's energy was checked. r²SCAN's anharmonic X–H stretches were on average 2.6% from 12 measured ones, some of them on free surfaces. That failed our check, as it did no better between like cases than predicting no change. Against 10 measured levels of dangling bonds at Si and SiC under SiO₂, HSE06 was 0.58 eV off on average (28% of the gap). That failed our check, as it did no better between like cases than predicting no change. On Si its +1/0 levels were on average 0.31 eV too low (28%), and its 0/−1 levels 0.13 eV too high (12%). On SiC those of a C adatom over a second-layer C, which may not be the measured centre, were 2.01 eV too high (62%). Against 46 measured levels of main-group defects in bulk crystals, placed in the middle of such stacks' channels, HSE06 gave a value for 43, and was 0.13 eV off on average (7% of the gap). That missed our marks, but beat predicting no change between like cases. Against 24 measured levels of transition metals placed likewise, HSE06 was 0.18 eV off on average (13% of the gap). That passed our check. Against 9 measured levels in insulators, which are less surely assigned, HSE06 gave a value for 7, and was 0.54 eV off on average (8% of the insulator's calculated gap), mostly too low. That missed our marks, but beat predicting no change between like cases. Against 36 measured valence offsets at insulators, HSE06 was 0.73 eV off on average (36% of their size), mostly too low. That missed our marks, but beat predicting no change between like cases. HSE06's isotropic hyperfine couplings were a median of 22% from 9 measured ones. That missed our marks, but beat predicting no change between like cases. For HfO₂/SiO₂ on Si₀.₇₅Ge₀.₂₅(001), the HSE06 barrier for holes from amorphous HfO₂ into amorphous SiO₂, as a mean over its interfaces, is 0.54 eV (53%) under the median of 2 laboratories' measurements. "}], "members": [{"member": "0%: a vacancy of O, with Si", "note": "At mid-gap HSE06 has the charge 0 when bare, and −1 with the passivant. Bare: In r²SCAN the search found a lower electronic state for charge −2, whose energy is given without a relaxation of its own. With the passivant: In charge 0 the atoms ended in different forms in HSE06 and r²SCAN, so part of their difference is one of structure.", "HSE06": 5.22, "HISS": 5.11, "r²SCAN": 5.46}, {"member": "25%: a vacancy of O, with Si₀.₇₅Ge₀.₂₅", "note": "At mid-gap HSE06 has the charge 0 when bare, and −1 with the passivant. With the passivant: In HSE06's charge 0 the unpaired carrier is diffuse, with 47% of its spin near the defect and at most 15% on any atom, and the level 0/−1 lies near or past a band edge. So that may be a shallow state which this small cell confines, and whose depth it can't give.", "HSE06": 5.46, "HISS": 5.36, "r²SCAN": 5.69}], "agreement": {"margin": 0.05, "all methods": {"on_each_member's_sign": {"agree": 2, "disagree": 0}, "on_each_pair's_order": {"agree": 1, "disagree": 0}}, "HISS against HSE06": {"on_each_member's_sign": {"agree": 2, "disagree": 0}, "on_each_pair's_order": {"agree": 1, "disagree": 0}, "mean_difference": -0.105, "mean_absolute_difference_as_percent_of_the_mean_size": 2.0, "mean_absolute_difference_in_changes_between_members_as_percent_of_their_mean_size": 4.2}, "r²SCAN against HSE06": {"on_each_member's_sign": {"agree": 2, "disagree": 0}, "on_each_pair's_order": {"agree": 1, "disagree": 0}, "mean_difference": 0.235, "mean_absolute_difference_as_percent_of_the_mean_size": 4.4, "mean_absolute_difference_in_changes_between_members_as_percent_of_their_mean_size": 4.2}}}, {"quantity": "the energy that passivation takes up, in eV, with atoms exchanged with their elements and the Fermi level at mid-gap in the material that each member names", "methods_and_checks": [{"for": ["0%: a vacancy of O, with Si"], "about": "Plane-wave PAW DFT, with waves that fade out about a cutoff of 510 eV and end at 561, the one k-point (¼, ¼, ¼) and 0.01 eV of Gaussian smearing. The meta-GGA r²SCAN and the screened hybrid HSE06 each relaxed all the atoms, at a fixed lattice. The learned potential PET-MAD proposed the forms. Each defect is in its lowest held charge, and a group such as OH is whole unless a note says otherwise. A layer's band edges are calculated apart, in the same functional on a k-mesh, and lined up by the potential at its inner atoms. They are the bulk material's, and lack a thin layer's confinement, though a monolayer's are those of the lone sheet. A crystal's have r²SCAN's shift from spin–orbit coupling, which nothing else has, and a glass's lie in the tails of its bands. Against 10 measured activation energies of H₂'s reaction with dangling bonds and of the H's loss, with zero-point terms, HSE06 was 0.35 eV off on average (16% of their size). That missed our marks, but beat predicting no change between like cases. The others' mean misses were: HISS 0.36 eV (17%), r²SCAN 0.39 eV (18%). At the Si and Ge of a channel, its barriers counted from H₂ in the gas were on average 0.33 eV too low (21%), and its energies to free an H atom 0.48 eV too high (18%). Some of the measured barriers count from H₂ dissolved in the oxide, which could move that first error by 0.1 eV (6%) either way. Those are all in Si, SiGe, SiC or SiO₂, and no other material's, passivant's or step's energy was checked. r²SCAN's anharmonic X–H stretches were on average 2.6% from 12 measured ones, some of them on free surfaces. That failed our check, as it did no better between like cases than predicting no change. Against 10 measured levels of dangling bonds at Si and SiC under SiO₂, HSE06 was 0.58 eV off on average (28% of the gap). That failed our check, as it did no better between like cases than predicting no change. On Si its +1/0 levels were on average 0.31 eV too low (28%), and its 0/−1 levels 0.13 eV too high (12%). On SiC those of a C adatom over a second-layer C, which may not be the measured centre, were 2.01 eV too high (62%). Against 46 measured levels of main-group defects in bulk crystals, placed in the middle of such stacks' channels, HSE06 gave a value for 43, and was 0.13 eV off on average (7% of the gap). That missed our marks, but beat predicting no change between like cases. Against 24 measured levels of transition metals placed likewise, HSE06 was 0.18 eV off on average (13% of the gap). That passed our check. Against 9 measured levels in insulators, which are less surely assigned, HSE06 gave a value for 7, and was 0.54 eV off on average (8% of the insulator's calculated gap), mostly too low. That missed our marks, but beat predicting no change between like cases. Against 36 measured valence offsets at insulators, HSE06 was 0.73 eV off on average (36% of their size), mostly too low. That missed our marks, but beat predicting no change between like cases. HSE06's isotropic hyperfine couplings were a median of 22% from 9 measured ones. That missed our marks, but beat predicting no change between like cases. For HfO₂/SiO₂ on Si(001), the HSE06 barrier for holes from Si into amorphous SiO₂, as a mean over its interfaces, is 0.61 eV (14%) under the median of 4 laboratories' measurements. For HfO₂/SiO₂ on Si(001), the HSE06 barrier for holes from amorphous HfO₂ into amorphous SiO₂, as a mean over its interfaces, is 0.54 eV (53%) under the median of 2 laboratories' measurements. For HfO₂/SiO₂ on Si(001), the HSE06 barrier for electrons from the valence edge of Si into amorphous SiO₂, as a mean over its interfaces, is 0.63 eV (15%) under the median of 2 laboratories' measurements. "}, {"for": ["25%: a vacancy of O, with Si₀.₇₅Ge₀.₂₅"], "about": "Plane-wave PAW DFT, with waves that fade out about a cutoff of 510 eV and end at 561, the one k-point (¼, ¼, ¼) and 0.01 eV of Gaussian smearing. The meta-GGA r²SCAN and the screened hybrid HSE06 each relaxed all the atoms, at a fixed lattice. The learned potential PET-MAD proposed the forms. Each defect is in its lowest held charge, and a group such as OH is whole unless a note says otherwise. A layer's band edges are calculated apart, in the same functional on a k-mesh, and lined up by the potential at its inner atoms. They are the bulk material's, and lack a thin layer's confinement, though a monolayer's are those of the lone sheet. A crystal's have r²SCAN's shift from spin–orbit coupling, which nothing else has, and a glass's lie in the tails of its bands. Against 10 measured activation energies of H₂'s reaction with dangling bonds and of the H's loss, with zero-point terms, HSE06 was 0.35 eV off on average (16% of their size). That missed our marks, but beat predicting no change between like cases. The others' mean misses were: HISS 0.36 eV (17%), r²SCAN 0.39 eV (18%). At the Si and Ge of a channel, its barriers counted from H₂ in the gas were on average 0.33 eV too low (21%), and its energies to free an H atom 0.48 eV too high (18%). Some of the measured barriers count from H₂ dissolved in the oxide, which could move that first error by 0.1 eV (6%) either way. Those are all in Si, SiGe, SiC or SiO₂, and no other material's, passivant's or step's energy was checked. r²SCAN's anharmonic X–H stretches were on average 2.6% from 12 measured ones, some of them on free surfaces. That failed our check, as it did no better between like cases than predicting no change. Against 10 measured levels of dangling bonds at Si and SiC under SiO₂, HSE06 was 0.58 eV off on average (28% of the gap). That failed our check, as it did no better between like cases than predicting no change. On Si its +1/0 levels were on average 0.31 eV too low (28%), and its 0/−1 levels 0.13 eV too high (12%). On SiC those of a C adatom over a second-layer C, which may not be the measured centre, were 2.01 eV too high (62%). Against 46 measured levels of main-group defects in bulk crystals, placed in the middle of such stacks' channels, HSE06 gave a value for 43, and was 0.13 eV off on average (7% of the gap). That missed our marks, but beat predicting no change between like cases. Against 24 measured levels of transition metals placed likewise, HSE06 was 0.18 eV off on average (13% of the gap). That passed our check. Against 9 measured levels in insulators, which are less surely assigned, HSE06 gave a value for 7, and was 0.54 eV off on average (8% of the insulator's calculated gap), mostly too low. That missed our marks, but beat predicting no change between like cases. Against 36 measured valence offsets at insulators, HSE06 was 0.73 eV off on average (36% of their size), mostly too low. That missed our marks, but beat predicting no change between like cases. HSE06's isotropic hyperfine couplings were a median of 22% from 9 measured ones. That missed our marks, but beat predicting no change between like cases. For HfO₂/SiO₂ on Si₀.₇₅Ge₀.₂₅(001), the HSE06 barrier for holes from amorphous HfO₂ into amorphous SiO₂, as a mean over its interfaces, is 0.54 eV (53%) under the median of 2 laboratories' measurements. "}], "members": [{"member": "0%: a vacancy of O, with Si", "note": "At mid-gap HSE06 has the charge 0 when bare, and −1 with the passivant. Bare: In r²SCAN the search found a lower electronic state for charge −2, whose energy is given without a relaxation of its own. With the passivant: In charge 0 the atoms ended in different forms in HSE06 and r²SCAN, so part of their difference is one of structure.", "HSE06": -0.32, "HISS": -0.43, "r²SCAN": -0.67}, {"member": "25%: a vacancy of O, with Si₀.₇₅Ge₀.₂₅", "note": "At mid-gap HSE06 has the charge 0 when bare, and −1 with the passivant. With the passivant: In HSE06's charge 0 the unpaired carrier is diffuse, with 47% of its spin near the defect and at most 15% on any atom, and the level 0/−1 lies near or past a band edge. So that may be a shallow state which this small cell confines, and whose depth it can't give.", "HSE06": -0.56, "HISS": -0.67, "r²SCAN": -0.9}], "agreement": {"margin": 0.05, "all methods": {"on_each_member's_sign": {"agree": 2, "disagree": 0}, "on_each_pair's_order": {"agree": 1, "disagree": 0}}, "HISS against HSE06": {"on_each_member's_sign": {"agree": 2, "disagree": 0}, "on_each_pair's_order": {"agree": 1, "disagree": 0}, "mean_difference": -0.11, "mean_absolute_difference_as_percent_of_the_mean_size": 25.0, "mean_absolute_difference_in_changes_between_members_as_percent_of_their_mean_size": 0.0}, "r²SCAN against HSE06": {"on_each_member's_sign": {"agree": 2, "disagree": 0}, "on_each_pair's_order": {"agree": 1, "disagree": 0}, "mean_difference": -0.345, "mean_absolute_difference_as_percent_of_the_mean_size": 78.4, "mean_absolute_difference_in_changes_between_members_as_percent_of_their_mean_size": 4.2}}}, {"quantity": "the level +1/0 with the passivant, in eV over the valence edge of the material that each member names", "methods_and_checks": [{"for": ["0%: a vacancy of O, with Si"], "about": "Plane-wave PAW DFT, with waves that fade out about a cutoff of 510 eV and end at 561, the one k-point (¼, ¼, ¼) and 0.01 eV of Gaussian smearing. The meta-GGA r²SCAN and the screened hybrid HSE06 each relaxed all the atoms, at a fixed lattice. The learned potential PET-MAD proposed the forms. Each defect is in its lowest held charge, and a group such as OH is whole unless a note says otherwise. A layer's band edges are calculated apart, in the same functional on a k-mesh, and lined up by the potential at its inner atoms. They are the bulk material's, and lack a thin layer's confinement, though a monolayer's are those of the lone sheet. A crystal's have r²SCAN's shift from spin–orbit coupling, which nothing else has, and a glass's lie in the tails of its bands. Against 10 measured activation energies of H₂'s reaction with dangling bonds and of the H's loss, with zero-point terms, HSE06 was 0.35 eV off on average (16% of their size). That missed our marks, but beat predicting no change between like cases. The others' mean misses were: HISS 0.36 eV (17%), r²SCAN 0.39 eV (18%). At the Si and Ge of a channel, its barriers counted from H₂ in the gas were on average 0.33 eV too low (21%), and its energies to free an H atom 0.48 eV too high (18%). Some of the measured barriers count from H₂ dissolved in the oxide, which could move that first error by 0.1 eV (6%) either way. Those are all in Si, SiGe, SiC or SiO₂, and no other material's, passivant's or step's energy was checked. r²SCAN's anharmonic X–H stretches were on average 2.6% from 12 measured ones, some of them on free surfaces. That failed our check, as it did no better between like cases than predicting no change. Against 10 measured levels of dangling bonds at Si and SiC under SiO₂, HSE06 was 0.58 eV off on average (28% of the gap). That failed our check, as it did no better between like cases than predicting no change. On Si its +1/0 levels were on average 0.31 eV too low (28%), and its 0/−1 levels 0.13 eV too high (12%). On SiC those of a C adatom over a second-layer C, which may not be the measured centre, were 2.01 eV too high (62%). Against 46 measured levels of main-group defects in bulk crystals, placed in the middle of such stacks' channels, HSE06 gave a value for 43, and was 0.13 eV off on average (7% of the gap). That missed our marks, but beat predicting no change between like cases. Against 24 measured levels of transition metals placed likewise, HSE06 was 0.18 eV off on average (13% of the gap). That passed our check. Against 9 measured levels in insulators, which are less surely assigned, HSE06 gave a value for 7, and was 0.54 eV off on average (8% of the insulator's calculated gap), mostly too low. That missed our marks, but beat predicting no change between like cases. Against 36 measured valence offsets at insulators, HSE06 was 0.73 eV off on average (36% of their size), mostly too low. That missed our marks, but beat predicting no change between like cases. HSE06's isotropic hyperfine couplings were a median of 22% from 9 measured ones. That missed our marks, but beat predicting no change between like cases. For HfO₂/SiO₂ on Si(001), the HSE06 barrier for holes from Si into amorphous SiO₂, as a mean over its interfaces, is 0.61 eV (14%) under the median of 4 laboratories' measurements. For HfO₂/SiO₂ on Si(001), the HSE06 barrier for holes from amorphous HfO₂ into amorphous SiO₂, as a mean over its interfaces, is 0.54 eV (53%) under the median of 2 laboratories' measurements. For HfO₂/SiO₂ on Si(001), the HSE06 barrier for electrons from the valence edge of Si into amorphous SiO₂, as a mean over its interfaces, is 0.63 eV (15%) under the median of 2 laboratories' measurements. "}, {"for": ["25%: a vacancy of O, with Si₀.₇₅Ge₀.₂₅"], "about": "Plane-wave PAW DFT, with waves that fade out about a cutoff of 510 eV and end at 561, the one k-point (¼, ¼, ¼) and 0.01 eV of Gaussian smearing. The meta-GGA r²SCAN and the screened hybrid HSE06 each relaxed all the atoms, at a fixed lattice. The learned potential PET-MAD proposed the forms. Each defect is in its lowest held charge, and a group such as OH is whole unless a note says otherwise. A layer's band edges are calculated apart, in the same functional on a k-mesh, and lined up by the potential at its inner atoms. They are the bulk material's, and lack a thin layer's confinement, though a monolayer's are those of the lone sheet. A crystal's have r²SCAN's shift from spin–orbit coupling, which nothing else has, and a glass's lie in the tails of its bands. Against 10 measured activation energies of H₂'s reaction with dangling bonds and of the H's loss, with zero-point terms, HSE06 was 0.35 eV off on average (16% of their size). That missed our marks, but beat predicting no change between like cases. The others' mean misses were: HISS 0.36 eV (17%), r²SCAN 0.39 eV (18%). At the Si and Ge of a channel, its barriers counted from H₂ in the gas were on average 0.33 eV too low (21%), and its energies to free an H atom 0.48 eV too high (18%). Some of the measured barriers count from H₂ dissolved in the oxide, which could move that first error by 0.1 eV (6%) either way. Those are all in Si, SiGe, SiC or SiO₂, and no other material's, passivant's or step's energy was checked. r²SCAN's anharmonic X–H stretches were on average 2.6% from 12 measured ones, some of them on free surfaces. That failed our check, as it did no better between like cases than predicting no change. Against 10 measured levels of dangling bonds at Si and SiC under SiO₂, HSE06 was 0.58 eV off on average (28% of the gap). That failed our check, as it did no better between like cases than predicting no change. On Si its +1/0 levels were on average 0.31 eV too low (28%), and its 0/−1 levels 0.13 eV too high (12%). On SiC those of a C adatom over a second-layer C, which may not be the measured centre, were 2.01 eV too high (62%). Against 46 measured levels of main-group defects in bulk crystals, placed in the middle of such stacks' channels, HSE06 gave a value for 43, and was 0.13 eV off on average (7% of the gap). That missed our marks, but beat predicting no change between like cases. Against 24 measured levels of transition metals placed likewise, HSE06 was 0.18 eV off on average (13% of the gap). That passed our check. Against 9 measured levels in insulators, which are less surely assigned, HSE06 gave a value for 7, and was 0.54 eV off on average (8% of the insulator's calculated gap), mostly too low. That missed our marks, but beat predicting no change between like cases. Against 36 measured valence offsets at insulators, HSE06 was 0.73 eV off on average (36% of their size), mostly too low. That missed our marks, but beat predicting no change between like cases. HSE06's isotropic hyperfine couplings were a median of 22% from 9 measured ones. That missed our marks, but beat predicting no change between like cases. For HfO₂/SiO₂ on Si₀.₇₅Ge₀.₂₅(001), the HSE06 barrier for holes from amorphous HfO₂ into amorphous SiO₂, as a mean over its interfaces, is 0.54 eV (53%) under the median of 2 laboratories' measurements. "}], "members": [{"member": "0%: a vacancy of O, with Si", "note": "Bare: In r²SCAN the search found a lower electronic state for charge −2, whose energy is given without a relaxation of its own. With the passivant: In charge 0 the atoms ended in different forms in HSE06 and r²SCAN, so part of their difference is one of structure.", "HSE06": 0.36, "HISS": 0.51, "TASK": 0.08, "r²SCAN": -0.09}, {"member": "25%: a vacancy of O, with Si₀.₇₅Ge₀.₂₅", "note": "With the passivant: In HSE06's charge 0 the unpaired carrier is diffuse, with 47% of its spin near the defect and at most 15% on any atom, and the level 0/−1 lies near or past a band edge. So that may be a shallow state which this small cell confines, and whose depth it can't give.", "HSE06": -0.49, "HISS": -0.32, "TASK": -0.97, "r²SCAN": -0.88}], "agreement": {"margin": 0.05, "HISS against HSE06": {"on_each_member's_sign": {"agree": 2, "disagree": 0}, "on_each_pair's_order": {"agree": 1, "disagree": 0}, "mean_difference": 0.16, "mean_absolute_difference_as_percent_of_the_mean_size": 37.6, "mean_absolute_difference_in_changes_between_members_as_percent_of_their_mean_size": 2.4}, "TASK against HSE06": {"on_each_member's_sign": {"agree": 2, "disagree": 0}, "on_each_pair's_order": {"agree": 1, "disagree": 0}, "mean_difference": -0.38, "mean_absolute_difference_as_percent_of_the_mean_size": 89.4, "mean_absolute_difference_in_changes_between_members_as_percent_of_their_mean_size": 23.5}, "r²SCAN against HSE06": {"on_each_member's_sign": {"agree": 1, "disagree": 1}, "on_each_pair's_order": {"agree": 1, "disagree": 0}, "mean_difference": -0.42, "mean_absolute_difference_as_percent_of_the_mean_size": 98.8, "mean_absolute_difference_in_changes_between_members_as_percent_of_their_mean_size": 7.1}}}, {"quantity": "the level 0/−1 with the passivant, in eV over the valence edge of the material that each member names", "methods_and_checks": [{"for": ["0%: a vacancy of O, with Si"], "about": "Plane-wave PAW DFT, with waves that fade out about a cutoff of 510 eV and end at 561, the one k-point (¼, ¼, ¼) and 0.01 eV of Gaussian smearing. The meta-GGA r²SCAN and the screened hybrid HSE06 each relaxed all the atoms, at a fixed lattice. The learned potential PET-MAD proposed the forms. Each defect is in its lowest held charge, and a group such as OH is whole unless a note says otherwise. A layer's band edges are calculated apart, in the same functional on a k-mesh, and lined up by the potential at its inner atoms. They are the bulk material's, and lack a thin layer's confinement, though a monolayer's are those of the lone sheet. A crystal's have r²SCAN's shift from spin–orbit coupling, which nothing else has, and a glass's lie in the tails of its bands. Against 10 measured activation energies of H₂'s reaction with dangling bonds and of the H's loss, with zero-point terms, HSE06 was 0.35 eV off on average (16% of their size). That missed our marks, but beat predicting no change between like cases. The others' mean misses were: HISS 0.36 eV (17%), r²SCAN 0.39 eV (18%). At the Si and Ge of a channel, its barriers counted from H₂ in the gas were on average 0.33 eV too low (21%), and its energies to free an H atom 0.48 eV too high (18%). Some of the measured barriers count from H₂ dissolved in the oxide, which could move that first error by 0.1 eV (6%) either way. Those are all in Si, SiGe, SiC or SiO₂, and no other material's, passivant's or step's energy was checked. r²SCAN's anharmonic X–H stretches were on average 2.6% from 12 measured ones, some of them on free surfaces. That failed our check, as it did no better between like cases than predicting no change. Against 10 measured levels of dangling bonds at Si and SiC under SiO₂, HSE06 was 0.58 eV off on average (28% of the gap). That failed our check, as it did no better between like cases than predicting no change. On Si its +1/0 levels were on average 0.31 eV too low (28%), and its 0/−1 levels 0.13 eV too high (12%). On SiC those of a C adatom over a second-layer C, which may not be the measured centre, were 2.01 eV too high (62%). Against 46 measured levels of main-group defects in bulk crystals, placed in the middle of such stacks' channels, HSE06 gave a value for 43, and was 0.13 eV off on average (7% of the gap). That missed our marks, but beat predicting no change between like cases. Against 24 measured levels of transition metals placed likewise, HSE06 was 0.18 eV off on average (13% of the gap). That passed our check. Against 9 measured levels in insulators, which are less surely assigned, HSE06 gave a value for 7, and was 0.54 eV off on average (8% of the insulator's calculated gap), mostly too low. That missed our marks, but beat predicting no change between like cases. Against 36 measured valence offsets at insulators, HSE06 was 0.73 eV off on average (36% of their size), mostly too low. That missed our marks, but beat predicting no change between like cases. HSE06's isotropic hyperfine couplings were a median of 22% from 9 measured ones. That missed our marks, but beat predicting no change between like cases. For HfO₂/SiO₂ on Si(001), the HSE06 barrier for holes from Si into amorphous SiO₂, as a mean over its interfaces, is 0.61 eV (14%) under the median of 4 laboratories' measurements. For HfO₂/SiO₂ on Si(001), the HSE06 barrier for holes from amorphous HfO₂ into amorphous SiO₂, as a mean over its interfaces, is 0.54 eV (53%) under the median of 2 laboratories' measurements. For HfO₂/SiO₂ on Si(001), the HSE06 barrier for electrons from the valence edge of Si into amorphous SiO₂, as a mean over its interfaces, is 0.63 eV (15%) under the median of 2 laboratories' measurements. "}, {"for": ["25%: a vacancy of O, with Si₀.₇₅Ge₀.₂₅"], "about": "Plane-wave PAW DFT, with waves that fade out about a cutoff of 510 eV and end at 561, the one k-point (¼, ¼, ¼) and 0.01 eV of Gaussian smearing. The meta-GGA r²SCAN and the screened hybrid HSE06 each relaxed all the atoms, at a fixed lattice. The learned potential PET-MAD proposed the forms. Each defect is in its lowest held charge, and a group such as OH is whole unless a note says otherwise. A layer's band edges are calculated apart, in the same functional on a k-mesh, and lined up by the potential at its inner atoms. They are the bulk material's, and lack a thin layer's confinement, though a monolayer's are those of the lone sheet. A crystal's have r²SCAN's shift from spin–orbit coupling, which nothing else has, and a glass's lie in the tails of its bands. Against 10 measured activation energies of H₂'s reaction with dangling bonds and of the H's loss, with zero-point terms, HSE06 was 0.35 eV off on average (16% of their size). That missed our marks, but beat predicting no change between like cases. The others' mean misses were: HISS 0.36 eV (17%), r²SCAN 0.39 eV (18%). At the Si and Ge of a channel, its barriers counted from H₂ in the gas were on average 0.33 eV too low (21%), and its energies to free an H atom 0.48 eV too high (18%). Some of the measured barriers count from H₂ dissolved in the oxide, which could move that first error by 0.1 eV (6%) either way. Those are all in Si, SiGe, SiC or SiO₂, and no other material's, passivant's or step's energy was checked. r²SCAN's anharmonic X–H stretches were on average 2.6% from 12 measured ones, some of them on free surfaces. That failed our check, as it did no better between like cases than predicting no change. Against 10 measured levels of dangling bonds at Si and SiC under SiO₂, HSE06 was 0.58 eV off on average (28% of the gap). That failed our check, as it did no better between like cases than predicting no change. On Si its +1/0 levels were on average 0.31 eV too low (28%), and its 0/−1 levels 0.13 eV too high (12%). On SiC those of a C adatom over a second-layer C, which may not be the measured centre, were 2.01 eV too high (62%). Against 46 measured levels of main-group defects in bulk crystals, placed in the middle of such stacks' channels, HSE06 gave a value for 43, and was 0.13 eV off on average (7% of the gap). That missed our marks, but beat predicting no change between like cases. Against 24 measured levels of transition metals placed likewise, HSE06 was 0.18 eV off on average (13% of the gap). That passed our check. Against 9 measured levels in insulators, which are less surely assigned, HSE06 gave a value for 7, and was 0.54 eV off on average (8% of the insulator's calculated gap), mostly too low. That missed our marks, but beat predicting no change between like cases. Against 36 measured valence offsets at insulators, HSE06 was 0.73 eV off on average (36% of their size), mostly too low. That missed our marks, but beat predicting no change between like cases. HSE06's isotropic hyperfine couplings were a median of 22% from 9 measured ones. That missed our marks, but beat predicting no change between like cases. For HfO₂/SiO₂ on Si₀.₇₅Ge₀.₂₅(001), the HSE06 barrier for holes from amorphous HfO₂ into amorphous SiO₂, as a mean over its interfaces, is 0.54 eV (53%) under the median of 2 laboratories' measurements. "}], "members": [{"member": "0%: a vacancy of O, with Si", "note": "Bare: In r²SCAN the search found a lower electronic state for charge −2, whose energy is given without a relaxation of its own. With the passivant: In charge 0 the atoms ended in different forms in HSE06 and r²SCAN, so part of their difference is one of structure.", "HSE06": 0.36, "HISS": 0.55, "TASK": -0.16, "r²SCAN": 0.23}, {"member": "25%: a vacancy of O, with Si₀.₇₅Ge₀.₂₅", "note": "With the passivant: In HSE06's charge 0 the unpaired carrier is diffuse, with 47% of its spin near the defect and at most 15% on any atom, and the level 0/−1 lies near or past a band edge. So that may be a shallow state which this small cell confines, and whose depth it can't give.", "HSE06": 0.17, "HISS": 0.22, "TASK": 0.08, "r²SCAN": 0.1}], "agreement": {"margin": 0.05, "HISS against HSE06": {"on_each_member's_sign": {"agree": 2, "disagree": 0}, "on_each_pair's_order": {"agree": 1, "disagree": 0}, "mean_difference": 0.12, "mean_absolute_difference_as_percent_of_the_mean_size": 45.3, "mean_absolute_difference_in_changes_between_members_as_percent_of_their_mean_size": 73.7}, "TASK against HSE06": {"on_each_member's_sign": {"agree": 1, "disagree": 1}, "on_each_pair's_order": {"agree": 0, "disagree": 1}, "mean_difference": -0.305, "mean_absolute_difference_as_percent_of_the_mean_size": 115.1, "mean_absolute_difference_in_changes_between_members_as_percent_of_their_mean_size": 226.3}, "r²SCAN against HSE06": {"on_each_member's_sign": {"agree": 2, "disagree": 0}, "on_each_pair's_order": {"agree": 1, "disagree": 0}, "mean_difference": -0.1, "mean_absolute_difference_as_percent_of_the_mean_size": 37.7, "mean_absolute_difference_in_changes_between_members_as_percent_of_their_mean_size": 31.6}}}]}